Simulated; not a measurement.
{"formula": "ScNb3(PO4)6", "space_group": "R3", "property": "Seebeck coefficient against doping and temperature", "of": {"carriers": "holes"}, "method": {"name": "Boltzmann equation at a constant relaxation time, on HSE06's bands with spin–orbit coupling, as our own script fitted them to its levels and r²SCAN's", "program": "The DFT code and BoltzTraP2 26.3.1", "known_error": "In our only tests with gaps over 1 eV in r²SCAN, on three oxides and TiCoSb, whose gaps reach 2.2 eV, it fell short of all 14 measured coefficients, typically by a third."}, "notes": ["BoltzTraP2 interpolated the bands from 39 k-points that symmetry leaves distinct, and misses further points near the edges by about 4 meV.", "Each mass is that of one parabolic band with as many holes and the same conductivity or Seebeck coefficient.", "The values without an axis are for grains of all orientations side by side.", "While one sign of carrier conducts, the coefficient depends on how the relaxation time changes with energy, and not on its length. The second set of values has scattering in proportion to the density of states, which in doped crystals missed measurements by more, nearly always falling short, and sometimes had the wrong sign.", "Doping only moves the Fermi level in the static crystal's bands, which is crude at 10²¹ per cm³. Phonon drag and polarons are left out, and whether the crystal can be so doped or so heated isn't calculated.", "The remaining notes are on the crystal's structure and ground state.", "In a wide-gap oxide of Ti, V, Nb, Ta, Mo or W, the gap in r²SCAN is typically 0 to 15% below the measured edge of absorption, by our tests."], "caution": "Some of these results are doubtful; see the notes after them.", "values": {"net_doping_per_cm3": [1e+18, 1e+19, 1e+20, 1e+21], "seebeck_coefficient_microvolt_per_K": {"300 K": [766, 568, 369, 167], "600 K": [803, 605, 406, 205], "900 K": [827, 629, 430, 230]}, "seebeck_coefficient_with_scattering_by_density_of_states_microvolt_per_K": {"300 K": [758, 559, 361, 165], "600 K": [806, 607, 409, 209], "900 K": [833, 634, 436, 236]}, "seebeck_coefficient_by_axis_microvolt_per_K": {"a": {"300 K": [765, 566, 368, 165], "600 K": [803, 605, 406, 205], "900 K": [828, 630, 431, 231]}, "c": {"300 K": [768, 569, 370, 169], "600 K": [803, 604, 406, 204], "900 K": [825, 627, 428, 228]}}, "conductivity_over_relaxation_time_1e18_per_ohm_m_s": {"300 K": [0.0031, 0.031, 0.31, 2.8], "600 K": [0.002, 0.02, 0.2, 1.8], "900 K": [0.0014, 0.014, 0.14, 1.3]}, "conductivity_over_relaxation_time_by_axis_1e18_per_ohm_m_s": {"a": {"300 K": [0.0029, 0.028, 0.28, 2.5], "600 K": [0.0018, 0.018, 0.18, 1.7], "900 K": [0.0013, 0.013, 0.13, 1.2]}, "c": {"300 K": [0.0036, 0.036, 0.35, 3.2], "600 K": [0.0023, 0.023, 0.23, 2.1], "900 K": [0.0017, 0.017, 0.17, 1.5]}}, "fermi_level_below_the_valence_band_top_eV": {"300 K": [-0.18, -0.13, -0.07, 0.0], "600 K": [-0.41, -0.29, -0.17, -0.05], "900 K": [-0.65, -0.47, -0.29, -0.11]}, "conductivity_mass_in_electron_masses": {"300 K": [9.1, 9.1, 9.2, 10], "600 K": [14, 14, 14, 16], "900 K": [20, 20, 20, 21]}, "seebeck_mass_in_electron_masses": {"300 K": [8.2, 8.2, 8.1, 7.1], "600 K": [5.5, 5.5, 5.5, 5.0], "900 K": [4.4, 4.4, 4.4, 4.1]}, "highest_power_factor_over_relaxation_time_1e10_W_per_m_K2_s": {"300 K": 7.9, "600 K": 7.6, "900 K": 7.0}, "doping_at_that_power_factor_per_cm3": {"300 K": 7e+20, "600 K": 1e+21, "900 K": 1e+21}, "seebeck_coefficient_at_that_power_factor_microvolt_per_K": {"300 K": 198, "600 K": 205, "900 K": 230}, "gap_of_these_bands_eV": 4.55}, "structure": {"cell": {"a": 8.711, "c": 22.329}, "sites": [["Sc", "3a", 0, 0, 0.001], ["Nb", "3a", 0, 0, 0.2197], ["Nb", "3a", 0, 0, 0.5017], ["Nb", "3a", 0, 0, 0.7189], ["P", "9b", 0.0516, 0.3858, 0.7764], ["P", "9b", 0.0561, 0.6724, 0.2777], ["O", "9b", 0.0254, 0.8317, 0.2695], ["O", "9b", 0.0503, 0.2128, 0.0566], ["O", "9b", 0.0478, 0.2071, 0.7667], ["O", "9b", 0.1462, 0.4761, 0.1217], ["O", "9b", 0.1539, 0.668, 0.2211], ["O", "9b", 0.161, 0.4708, 0.8335], ["O", "9b", 0.1642, 0.7167, 0.6179], ["O", "9b", 0.1806, 0.7161, 0.3321]], "relaxed_in": "r²SCAN", "starting_structure": "a guess, made by putting other elements into another crystal's structure, and relaxing or resizing it with learned potentials"}, "ground_state": {"method": "r²SCAN", "program": "dft", "energy_above_hull_meV_per_atom": 0, "magnetic_order": "none"}, "notes_on_the_results": {"notes": ["The holes are so heavy that they may hop rather than move in bands, which the calculation assumes.", "The bands are r²SCAN's, corrected by a fit to HSE06's own levels at 34 k-points. Near the edges the fit misses a point that is left out of it by about 1 meV, on average.", "The bands have a gap of 4.55 eV, against a gap of 3.47 eV in r²SCAN with spin–orbit coupling.", "Within 0.3 eV of their top, the valence bands have maxima at Γ (one valley, shared by 2 bands), at Γ (one valley, 0.04 eV lower), at a point near k = (0.48, −0.13, 1.17) (6 valleys, 0.14 eV lower), at the zone-boundary point k = (0, 0, 1.5) (one valley, 0.20 eV lower) and further off at other points. Here k is in the reciprocal axes of the conventional cell. Valleys with a barrier of under 15 meV between them count as one.", "The highest power factor is sought among the dopings of 10¹⁷ to 10²¹ per cm³ that give the coefficient the carriers' own sign, and leave the Fermi level within 0.5 eV of the gap. At 600 and 900 K it is still rising at one of those limits."]}, "run_times": {"this_property": ["r²SCAN+SOC single point with band energies, 3 runs (34 atoms, 25 k-points): from 25 s (bands at 4 k-points) to 2.4 min (bands at 49 k-points) on 16 vCPUs (Intel Xeon), summing to 4.2 min.", "Gaussian-process model of a hybrid's correction to the bands, 3 runs: 1 to 2 s each on 4 vCPUs (AMD EPYC), summing to 5 s.", "HSE06+SOC single point with band energies, 4 runs (34 atoms, 2×2×2 k-mesh, light settings): from 6.0 min (bands at 6 k-points) to 9.2 min (bands at 9 k-points) on 32 vCPUs (Intel Xeon), summing to 29 min.", "BoltzTraP2, band interpolation and Boltzmann transport (34 atoms, 48 bands, 39 irreducible k-points): 7 s on 4 vCPUs (AMD EPYC).", "BoltzTraP2, band interpolation and search for valleys (34 atoms, 48 bands, 39 irreducible k-points): 2 s on 4 vCPUs (AMD EPYC).", "Together these used 16 vCPU-hours."]}}